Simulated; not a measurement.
{"formula": "FeS2O6", "space_group": "P-1", "property": "magnetic ground state among collinear orders", "method": {"name": "r²SCAN+U (U = 2.5 eV on Fe)", "program": "dft", "known_error": "On oxides and halides with a U in our tests, it told rightly whether a magnet has a net moment or is an antiferromagnet in 158 of 184, missed measured ordered moments by 0.3 μB on average, and gave an order to 10 of 11 that really have none. Its competing phases and elements may have used one too. Put on one zero, their energies agreed within 0.13 meV per atom in nine of ten, but about one magnetic run in fifty ended in another state."}, "notes": ["The moments are spins alone, and a site's is that within a sphere whose radius is about 0.4 of its atom's shortest bond.", "In our tests on oxides, the gap in r²SCAN with a U missed measured ones by 0.5 eV on average, and was about as often too wide as too narrow."], "caution": "Some of these results are doubtful; see the notes after them.", "values": {"magnetic_order": "antiferromagnetic", "kind_of_order_is_decided_in_this_method": true, "net_moment_μB_per_formula_unit": 0.0, "site_moments_μB": {"Fe": [3.47, -3.47]}, "list_of_orders": [{"order": "the ground state's order (spins opposed in none of the Fe–Fe pairs at 3.37 Å, none at 4.98 Å, all at 5.12 Å and all at 5.23 Å)", "energy_meV_per_magnetic_atom": -3.7}, {"order": "spins opposed in none of the Fe–Fe pairs at 3.37 Å, none at 4.98 Å, none at 5.12 Å and all at 5.23 Å", "energy_meV_per_magnetic_atom": -3.4}, {"order": "spins opposed in all of the Fe–Fe pairs at 3.37 Å, none at 4.98 Å, none at 5.12 Å and all at 5.23 Å", "energy_meV_per_magnetic_atom": -2.9}, {"order": "spins opposed in none of the Fe–Fe pairs at 3.37 Å, all at 4.98 Å, all at 5.12 Å and none at 5.23 Å", "energy_meV_per_magnetic_atom": -2.6}, {"order": "parallel spins", "energy_meV_per_magnetic_atom": 0}]}, "structure": {"cell": {"a": 6.4, "b": 6.517, "c": 6.79, "alpha": 94.1, "beta": 113.14, "gamma": 90.17}, "sites": [["Fe", "2i", 0.1126, 0.3531, 0.2089], ["S", "2i", 0.0712, 0.8602, 0.2977], ["S", "2i", 0.3385, 0.6282, 0.6704], ["O", "2i", 0.0383, 0.6727, 0.144], ["O", "2i", 0.1678, 0.0292, 0.2264], ["O", "2i", 0.2036, 0.7051, 0.7891], ["O", "2i", 0.2457, 0.4326, 0.5461], ["O", "2i", 0.3372, 0.7906, 0.5126], ["O", "2i", 0.4228, 0.3817, 0.1864]], "relaxed_in": "r²SCAN+U (U = 2.5 eV on Fe)", "starting_structure": "a calculated one from the Alexandria database"}, "ground_state": {"method": "r²SCAN+U", "program": "dft", "energy_above_hull_meV_per_atom": 71}, "notes_on_the_results": {"notes": ["By their coarse meshes of k-points, the list's energies can be several meV off.", "Spins are parallel out to 4.98 Å, and opposed in all of the Fe–Fe pairs at 5.12 Å and in all at 5.23 Å. The spins form alternating (110) layers, 4.3 Å apart.", "This is the lowest state found from 17 collinear starts. The list's distances and energies, per Fe, are from rougher runs with fewer k-points, on the structure relaxed from parallel spins. With the full k-points, and relaxed only where that promised a gain, this state lies 3.7 meV per Fe below parallel spins. Relaxing this order promised next to no gain, so its structure is the one to which the parallel start relaxed. The list leaves out further states, from −2.5 up.", "The electrons with a U may settle in several states, and this is the lowest that a search found in this cell."]}}